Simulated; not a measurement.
{"title": "On amorphous HfF₄, one Hf atom takes 2 hfac in exchange for the surface's halide", "sort": "ligand exchange", "process": "A model of a step in thermal atomic layer etching. Materials and reagents are varied systematically, so this pair needn't be a known or workable etch.", "surface": "amorphous HfF₄. The reacting atom is one of the top Hf atoms, chosen for its low coordination. It starts with 6 F as neighbours, of which 2 F are terminal.", "notation": "Each energy is that of its equation's right side less the left, so it's negative where energy is released. What isn't in square brackets is a gas. hfac is hexafluoroacetylacetonate.", "series": [{"series": "On fluorides and fluorinated surfaces, a metal atom takes 2 hfac in exchange for the surface's halide", "what_changes": "the surface", "here": "amorphous HfF₄"}, {"series": "On surfaces of HfF₄, a metal atom takes 2 hfac in exchange for the surface's halide", "what_changes": "the face or the site", "here": "amorphous HfF₄"}, {"series": "On amorphous HfF₄, one Hf atom takes 2 of an anionic ligand in exchange for the surface's halide", "what_changes": "the ligand", "here": "hfac"}, {"series": "On amorphous HfF₄, one Hf atom takes one hfac after another", "what_changes": "their number", "here": 2}], "method": {"slab": "The slab is the lowest of 16 melts that were quenched within about 25 ps by the learned potential PET-MAD with D3(BJ). Both its sides were relaxed in r²SCAN+rVV10 before its lowest atoms were held. For this record DFT relaxed all but the 41 held atoms of the slab's 105 (Hf₂₁F₈₄), in a periodic cell of 11.80 by 11.80 Å at 90° (1.39 nm²) that is 30 Å high.", "dft": "Plane-wave PAW DFT in our DFT code, with a cutoff of 570 eV (around which the plane waves fade out), the Γ point alone, Gaussian smearing of 0.02 eV and a dipole correction. Each gas is one molecule in a box, at the same cutoff. Structures were converged on r²SCAN+rVV10's own forces, to 0.03 eV/Å unless a doubt says otherwise, by our optimiser, in which a learned potential only chooses the next point. Each energy is then a single point with a search for lower electronic states, magnetic ones included. The values in HSE06-D3(BJ), rev-vdW-DF2, RPBE and ωB97M-V are such single points on r²SCAN+rVV10's structures, and not those methods' own minima or saddles. RPBE has no dispersion term, so can put a state that dispersion binds, as it does a large adsorbed molecule, far too high.", "search": "Each changed surface was searched with the potential PET-MAD-S 1.6, learned from r²SCAN without spin, with D3(BJ) added, in 144 to 480 relaxations from random starts, short hot dynamics, ligands placed anew and hops of anions. Only forms in which every ligand is whole and bonded to the reacting atom, and no other metal atom has moved by over 1.6 Å, were counted. Those counts include a deeper search, from new starts and with more moves of anions, for the surface with 2 hfac on its Hf atom and 2 F fewer and the surface without its Hf atom and 4 F. Molecules' shapes and spins were searched with the learned potential OrbMol-v2. DFT relaxed the lowest one or few of each, and its own lowest is given. A lower form may exist."}, "known_errors": ["This sort missed our check against the temperatures at which chlorosilanes and TiCl₄ begin to etch fluoride powders, which tests only an order. Over 17 cases, the energy of an atom's whole removal from one flat face in r²SCAN+rVV10 put 28 of 38 like pairs (74%) in the measured order, where the mark was 75% and chance gives 50%. Those cases rest on seven slabs, and no other ligand or sort of surface was tested.", "A search with twice the effort and another seed led DFT to a form of one of the changed surfaces over 0.1 eV lower in 11 of 46 repeated cases (by up to 1.33 eV). Those repeats were made without any deeper search. On halides, slabs with 1.5 to 2.1 times the atoms changed 12 cases' energies by 0.076 eV on average (2.1% of their mean size), and by at most 0.22. VASP, on the same structures and where it found the same total moments, changed 26 cases' energies by 0.035 eV on average (1.3% of their mean size), and by at most 0.18. A finer k-mesh changed 24 cases' energies by 0.007 eV on average (0.2% of their mean size), and by at most 0.08.", "With two or more ligands on the atom, one search alone can miss a far lower form. ", "Molecules and crystals passed our check of the changes between like cases, against measured or tabulated enthalpies, which include the vibrations that these energies lack. r²SCAN+rVV10's mean errors, with their shares of the enthalpies' mean size, were 0.17 eV (5%) for 19 sublimations of halides, 0.10 eV (9%) for 13 gaseous dimers and adducts, 0.31 eV (33%) for 9 gas reactions that each exchange two to four F for Cl (half of it from InF₃ alone) and 0.33 eV (35%) for 4 reactions that form gaseous acetylacetonates. In the first two groups its values mostly lie above the enthalpies. On r²SCAN+rVV10's structures the four shares were 4, 8, 50 and 52% in HSE06-D3(BJ); 11, 10, 39 and 46% in rev-vdW-DF2; 43, 42, 41 and 53% in RPBE; 4, 5, 35 and 24% in ωB97M-V.", "Energies are electronic ones, extrapolated to no smearing, with no zero-point, thermal or entropy terms and no spin–orbit coupling. They hold for this slab and coverage, and the slab's size wasn't varied for this case.", "These are differences between minima. No barrier was calculated, nor any decomposition of the ligands, and each gas is the one written molecule, though some would condense or form larger ones."], "doubts": ["An amorphous surface has many unlike sites, and this is one site of one small model."], "values": [{"quantity": "energy to take up the last ligand from its acid", "definition": "[the surface with 1 hfac on its Hf atom and 1 F fewer] + Hhfac → [the surface with 2 hfac on its Hf atom and 2 F fewer] + HF", "eV": {"r²SCAN+rVV10": -0.33, "HSE06-D3(BJ)": 0.04, "rev-vdW-DF2": 0.07, "RPBE": 1.8, "ωB97M-V": -0.44}, "agreement": "The 4 methods with dispersion disagree on the sign, and span 0.51 eV, or 155% of r²SCAN+rVV10's value. RPBE, without dispersion, has the opposite sign to r²SCAN+rVV10."}, {"quantity": "energy for the atom to leave with its ligands", "definition": "[the surface with 2 hfac on its Hf atom and 2 F fewer] → [the surface without its Hf atom and 4 F] + HfF₂(hfac)₂", "eV": {"r²SCAN+rVV10": 3.44, "HSE06-D3(BJ)": 2.85, "rev-vdW-DF2": 2.32, "ωB97M-V": 3.54}}, {"quantity": "energy for the atom to leave as its plain halide", "definition": "[the starting surface] → [the surface without its Hf atom and 4 F] + HfF₄", "eV": {"r²SCAN+rVV10": 3.0, "HSE06-D3(BJ)": 2.72, "rev-vdW-DF2": 2.23, "ωB97M-V": 3.05}}, {"quantity": "energy of the whole removal from this site", "definition": "[the starting surface] + 2 Hhfac → [the surface without its Hf atom and 4 F] + HfF₂(hfac)₂ + 2 HF", "eV": {"r²SCAN+rVV10": 2.47, "HSE06-D3(BJ)": 2.28, "rev-vdW-DF2": 1.93, "RPBE": 1.04, "ωB97M-V": 2.42}, "agreement": "The 4 methods with dispersion agree on the sign, and span 0.54 eV, or 22% of r²SCAN+rVV10's value. RPBE, without dispersion, has the same sign as r²SCAN+rVV10."}], "notes": ["In the search for the surface with 2 hfac on its Hf atom and 2 F fewer, the learned potential met a form 0.23 eV below its own lowest, in which a ligand was no longer bonded to the reacting atom, and which DFT didn't calculate. That form was passed over, so the state may be metastable."], "states": {"about": "All of these are r²SCAN+rVV10's, unless a key names another method. An atom's number is its place in the cell, and a bonded neighbour is any atom within about 1.3 times the sum of the covalent radii. A slab's gap and edges are those of the whole thin slab at its k-points, surface states and underside included, so they aren't the material's own. Where a molecule has no bound empty level, its LUMO is a state of its box. The dipole is the whole cell's, and is positive where its positive end is on top. Numbers differ from state to state. Positions are those of the reacting atom, its ligands and their bonded neighbours, or of the atoms around a vacancy, with the vacuum along +z.", "each": [{"state": "the starting surface", "formula": "Hf₂₁F₈₄", "bonded_neighbours_Å": {"Hf101": "F58 1.88, F29 1.88, F81 2.06, F43 2.08, F40 2.08, F64 2.14"}, "bonds_that_tie_it_to_the_surface_Å": {"Hf101": [2.06, 2.08, 2.08, 2.14]}, "bader_charges_e": {"Hf101": 2.89}, "gap_eV": {"r²SCAN+rVV10": 6.51, "HSE06-D3(BJ)": 8.09}, "band_edges_from_the_vacuum_eV": {"r²SCAN+rVV10": {"highest_filled": -10.42, "lowest_empty": -3.9}, "HSE06-D3(BJ)": {"highest_filled": -11.54, "lowest_empty": -3.45}}, "dipole_e_Å": 0.31, "positions_Å": "F29 11.54 6.23 16.30; F40 10.16 8.56 15.70; F43 10.86 7.35 13.63; F58 8.60 5.91 16.45; F64 8.46 6.97 13.86; F81 10.44 4.86 14.20; Hf101 9.96 6.53 15.32"}, {"state": "the surface with 1 hfac on its Hf atom and 1 F fewer", "formula": "Hf₂₁C₅HO₂F₈₉", "other_starts_relaxed_by_dft_lie_higher_by_eV": [0.03, 0.03, 0.12], "bonded_neighbours_Å": {"Hf100": "F29 1.88, F42 2.10, F80 2.10, F57 2.15, F63 2.16, O117 2.09, O105 2.12"}, "bonds_that_tie_it_to_the_surface_Å": {"Hf100": [2.1, 2.1, 2.15, 2.16]}, "ligands'_bonds_to_metal_atoms_Å": ["hfac: O105–Hf100 2.12, O117–Hf100 2.09"], "rise_from_its_starting_place_Å": 0.06, "bader_charges_e": {"Hf100": 2.88, "O105": -1.22, "O117": -1.22, "sum over the ligands": -0.65}, "gap_eV": {"r²SCAN+rVV10": 3.52, "HSE06-D3(BJ)": 4.38}, "dipole_e_Å": 0.64}, {"state": "the surface with 2 hfac on its Hf atom and 2 F fewer", "formula": "Hf₂₁C₁₀H₂O₄F₉₄", "other_starts_relaxed_by_dft_lie_higher_by_eV": [0.0, 0.32, 0.39], "bonded_neighbours_Å": {"Hf99": "F56 2.07, F62 2.08, F79 2.13, O116 2.07, O118 2.10, O130 2.13, O104 2.18"}, "bonds_that_tie_it_to_the_surface_Å": {"Hf99": [2.07, 2.08, 2.13]}, "ligands'_bonds_to_metal_atoms_Å": ["hfac: O104–Hf99 2.18, O116–Hf99 2.07", "hfac: O118–Hf99 2.10, O130–Hf99 2.13"], "rise_from_its_starting_place_Å": 0.33, "bader_charges_e": {"Hf99": 2.87, "O104": -1.2, "O116": -1.22, "O118": -1.22, "O130": -1.21, "sum over the ligands": -1.28}, "gap_eV": {"r²SCAN+rVV10": 3.25, "HSE06-D3(BJ)": 4.1}, "band_edges_from_the_vacuum_eV": {"r²SCAN+rVV10": {"highest_filled": -7.77, "lowest_empty": -4.52}, "HSE06-D3(BJ)": {"highest_filled": -8.28, "lowest_empty": -4.18}}, "dipole_e_Å": 0.96, "positions_Å": "F56 7.67 4.03 15.03; F62 8.56 6.55 13.85; F79 10.34 4.68 14.29; Hf99 8.93 5.54 15.64; O104 9.56 3.74 16.68; C105 10.66 3.36 17.15; C106 10.71 1.93 17.71; F107 9.61 1.24 17.42; F108 11.77 1.28 17.23; F109 10.82 1.99 19.05; C110 11.80 4.15 17.30; C111 11.72 5.50 17.04; C112 12.85 6.45 17.44; F113 13.89 5.79 17.96; F114 12.39 7.31 18.36; F115 13.26 7.15 16.38; O116 10.70 6.11 16.55; H117 12.71 3.73 17.71; O118 7.52 5.34 17.18; C119 6.94 6.10 18.02; C120 5.96 5.38 18.95; F121 5.15 4.57 18.28; F122 6.67 4.64 19.82; F123 5.23 6.24 19.65; C124 7.20 7.45 18.18; C125 8.07 8.07 17.30; C126 8.51 9.52 17.59; F127 8.62 10.23 16.46; F128 9.72 9.46 18.16; F129 7.69 10.15 18.42; O130 8.60 7.54 16.28; H131 6.70 8.02 18.95"}, {"state": "Hhfac", "formula": "C₅H₂O₂F₆", "bonded_neighbours_Å": {"H1": "O14 1.01"}, "bader_charges_e": {"H1": 0.65, "O14": -1.16}}, {"state": "HF", "formula": "HF", "bonded_neighbours_Å": {"H1": "F2 0.92"}, "bader_charges_e": {"H1": 0.72, "F2": -0.72}}, {"state": "the surface without its Hf atom and 4 F", "formula": "Hf₂₀F₈₀", "other_starts_relaxed_by_dft_lie_higher_by_eV": [0.06, 0.06, 0.12, 0.28], "bonded_neighbours_Å": {"F39": "Hf86 2.06, Hf93 2.19", "F60": "Hf91 1.89", "Hf86": "F40 1.87, F39 2.06, F75 2.07, F38 2.09, F29 2.10, F41 2.11, F4 2.19", "Hf85": "F17 2.03, F23 2.03, F69 2.04, F49 2.05, F10 2.07, F77 2.08, F63 2.14", "Hf91": "F60 1.89, F30 1.95, F72 2.06, F28 2.10, F66 2.12, F59 2.15, F26 2.18", "F54": "Hf88 1.89", "F77": "Hf85 2.08, Hf99 2.17", "Hf88": "F34 1.89, F54 1.89, F79 2.11, F19 2.13, F64 2.19, F72 2.19, F8 2.30"}, "gap_eV": {"r²SCAN+rVV10": 6.17, "HSE06-D3(BJ)": 7.77}, "dipole_e_Å": 0.2, "positions_Å": "F39 10.83 -3.71 14.05; F54 17.35 -6.09 15.37; F60 8.37 -4.95 13.74; F77 12.93 -8.37 13.70; Hf85 11.38 -7.84 12.42; Hf86 11.46 -1.85 14.67; Hf88 15.67 -5.58 14.66; Hf91 7.07 -4.49 12.45"}, {"state": "HfF₂(hfac)₂", "formula": "HfC₁₀H₂O₄F₁₄", "bonded_neighbours_Å": {"Hf1": "F3 1.89, F2 1.89, O30 2.09, O16 2.09, O4 2.20, O18 2.20"}, "bader_charges_e": {"Hf1": 2.81, "F2": -0.7, "F3": -0.7, "O4": -1.22, "O16": -1.22, "O18": -1.22, "O30": -1.22}, "homo_lumo_gap_eV": {"r²SCAN+rVV10": 3.33, "HSE06-D3(BJ)": 4.17}, "positions_Å": "Hf1 8.13 10.56 8.05; F2 8.10 10.43 6.16; F3 6.39 10.01 8.55; O4 8.73 10.68 10.16; C5 9.61 10.05 10.81; C6 9.94 10.67 12.17; F7 10.44 11.90 11.98; F8 8.83 10.79 12.91; F9 10.83 9.96 12.86; C10 10.28 8.89 10.39; C11 9.98 8.32 9.17; C12 10.65 7.00 8.76; F13 9.71 6.07 8.55; F14 11.48 6.54 9.71; F15 11.34 7.17 7.64; O16 9.18 8.77 8.29; H17 10.99 8.43 11.05; O18 10.14 11.45 7.98; C19 10.55 12.58 8.35; C20 12.08 12.68 8.44; F21 12.52 11.81 9.37; F22 12.64 12.35 7.28; F23 12.50 13.90 8.79; C24 9.77 13.69 8.67; C25 8.39 13.62 8.58; C26 7.54 14.87 8.84; F27 6.72 14.65 9.87; F28 6.80 15.15 7.77; F29 8.29 15.94 9.13; O30 7.70 12.60 8.29; H31 10.24 14.62 8.95"}, {"state": "HfF₄", "formula": "HfF₄", "bonded_neighbours_Å": {"Hf1": "F5 1.89, F2 1.89, F4 1.89, F3 1.89"}, "bader_charges_e": {"Hf1": 2.78, "F5": -0.69}}]}, "run_times": ["r²SCAN+rVV10 relaxation in our DFT code, with the learned potential PET-MAD choosing the steps, 19 runs (100 to 131 atoms): 50 to 237 s each on 16 vCPUs (AMD EPYC, Intel Xeon).", "r²SCAN+rVV10 single point in our DFT code, with a search for lower electronic states, 19 runs (100 to 131 atoms): 89 to 973 s each on 16 vCPUs (AMD EPYC, AMD EPYC 9755, Intel Xeon).", "search for low forms with the learned potential PET-MAD and D3(BJ), 7 runs (100 to 131 atoms): 1,442 to 3,853 s each on 16 vCPUs (AMD EPYC, Intel Xeon).", "search for low forms with the learned potential PET-MAD and D3(BJ) (105 atoms): 1,984 s on 32 vCPUs (AMD EPYC).", "rev-vdW-DF2 single point in our DFT code, with a search for lower electronic states, 5 runs (100 to 131 atoms): 50 to 147 s each on 16 vCPUs (AMD EPYC, AMD EPYC 9755).", "RPBE single point in our DFT code, with a search for lower electronic states, 5 runs (100 to 131 atoms): 32 to 88 s each on 16 vCPUs (AMD EPYC, Intel Xeon).", "HSE06-D3(BJ) single point in our DFT code, with a search for lower electronic states (105 atoms): 20 s on one H200.", "ωB97M-V single point in our DFT code, with a search for lower electronic states (105 atoms): 47 s on one H200.", "HSE06-D3(BJ) single point in our DFT code, with a search for lower electronic states, 4 runs (100 to 131 atoms): 699 to 877 s each on 16 vCPUs (AMD EPYC, Intel Xeon).", "ωB97M-V single point in our DFT code, with a search for lower electronic states, 4 runs (100 to 131 atoms): 2,040 to 4,578 s each on 16 vCPUs (AMD EPYC, AMD EPYC 9755, Intel Xeon).", "search for a molecule's low forms with the learned potential OrbMol-v2, 4 runs (2 to 31 atoms): 16 to 145 s each on 8 vCPUs (AMD EPYC, Intel Xeon).", "r²SCAN+rVV10 relaxation of a molecule in our DFT code, with the learned potential OrbMol-v2 choosing the steps, 4 runs (2 to 31 atoms): 12 to 43 s each on 16 vCPUs (AMD EPYC).", "r²SCAN+rVV10 single point of a molecule in our DFT code, with a search for lower electronic states, 2 runs (15 to 31 atoms): 29 to 65 s each on 16 vCPUs (AMD EPYC).", "rev-vdW-DF2 single point of a molecule in our DFT code, with a search for lower electronic states, 2 runs (15 to 31 atoms): 20 to 54 s each on 16 vCPUs (AMD EPYC).", "RPBE single point of a molecule in our DFT code, with a search for lower electronic states, 2 runs (15 to 31 atoms): 13 to 28 s each on 16 vCPUs (AMD EPYC).", "HSE06-D3(BJ) single point of a molecule in our DFT code, with a search for lower electronic states, 3 runs (5 to 31 atoms): 11 to 19 s each on one H200.", "ωB97M-V single point of a molecule in our DFT code, with a search for lower electronic states, 2 runs (15 to 31 atoms): 22 to 55 s each on one H200.", "r²SCAN+rVV10 single point of a molecule in our DFT code, with a search for lower electronic states, 2 runs (2 to 5 atoms): 32 to 57 s each on 8 vCPUs (AMD EPYC).", "rev-vdW-DF2 single point of a molecule in our DFT code, with a search for lower electronic states, 2 runs (2 to 5 atoms): 18 to 22 s each on 8 vCPUs (AMD EPYC).", "RPBE single point of a molecule in our DFT code, with a search for lower electronic states, 2 runs (2 to 5 atoms): 9 to 11 s each on 8 vCPUs (AMD EPYC).", "HSE06-D3(BJ) single point of a molecule in our DFT code, with a search for lower electronic states (2 atoms): 19 s on 8 vCPUs (AMD EPYC).", "ωB97M-V single point of a molecule in our DFT code, with a search for lower electronic states (2 atoms): 66 s on 8 vCPUs (AMD EPYC).", "ωB97M-V single point of a molecule in our DFT code, with a search for lower electronic states (5 atoms): 17 s on one H100."]}